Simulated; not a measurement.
{"formula": "ScTaRh6", "space_group": "Fm-3m", "property": "relaxed structure and formation energy", "method": {"name": "r²SCAN", "program": "dft", "known_error": "On alloys and other crystals with few anions or none in our tests, it missed measured formation enthalpies by 0.05 eV per atom and volumes by 1.5% on average. Its competing phases and elements may have used any of our builds. Put on one zero, their energies agreed within 0.13 meV per atom in nine of ten, but about one magnetic run in fifty ended in another state."}, "notes": ["A learned potential took the relaxation's first steps, and DFT finished it. No distortion of lower symmetry was looked for, except any that an order of spins or orbitals brings, so the crystal may be unstable against one.", "The values with spin–orbit coupling rest on a further run, with no atom moved. All the others leave it out.", "The hull is built from a list of measured and predicted phases of these elements, in the same method. Most of those were relaxed by a learned potential and then loosely by DFT, which in a few left the potential's cell as it was.", "In our tests the cohesive energies of 22 transition metals missed by 0.4 eV per atom on average, and a compound carries its elements' errors in proportion.", "The states at the Fermi level are averaged over about 0.1 eV.", "The formation energy is relative to hcp Sc (ferromagnetic in r²SCAN, unlike the real metal; the moments lower that metal by about 40 meV per Sc atom), bcc Ta and fcc Rh.", "Our list of phases has no other structure of this formula, so none was compared."], "structure": {"cell": {"a": 7.753}, "sites": [["Sc", "4a", 0, 0, 0], ["Ta", "4b", 0.5, 0.5, 0.5], ["Rh", "24d", 0, 0.25, 0.25]], "relaxed_in": "r²SCAN", "before_relaxation": {"source": "a guess, made by putting other elements into another crystal's structure, and relaxing or resizing it with learned potentials", "space_group": "Fm-3m", "cell": {"a": 7.762}, "sites": [["Sc", "4a", 0, 0, 0], ["Ta", "4b", 0.5, 0.5, 0.5], ["Rh", "24d", 0, 0.25, 0.25]]}}, "values": {"formation_energy_eV_per_atom": -0.662, "energy_above_hull_meV_per_atom": 0, "cohesive_energy_eV_per_atom": 6.24, "band_gap_eV": 0.0, "states_at_fermi_level_per_eV_per_atom": 0.58, "unenhanced_sommerfeld_coefficient_mJ_per_K2_per_mol_of_atoms": 1.38, "density_g_per_cm3": 12.02, "volume_Å3_per_atom": 14.56, "magnetic_order": "none", "formation_energy_with_spin_orbit_eV_per_atom": -0.66, "band_gap_with_spin_orbit_eV": 0.0, "states_at_fermi_level_with_spin_orbit_per_eV_per_atom": 0.6, "dimensions_of_bonding": 3, "is_polar": false, "nearest_neighbours_Å": {"Sc–Rh": 2.74, "Ta–Rh": 2.74}, "neighbours": {"Sc": "12 Rh at 2.74 Å [cuboctahedron]", "Ta": "12 Rh at 2.74 Å [cuboctahedron]", "Rh": "2 Sc at 2.74 Å, 2 Ta at 2.74 Å and 8 Rh at 2.74 Å [cuboctahedron]"}, "shortest_distances_of_other_pairs_Å": {"Sc–Ta": 3.88}, "lowest_mixture_of_other_formulas": [{"formula": "Sc3TaRh12", "space_group": "P4/mmm", "share_of_atoms": 0.667, "formation_energy_eV_per_atom": -0.646, "structure_is_by_analogy": true}, {"formula": "TaRh3", "space_group": "Pm-3m", "share_of_atoms": 0.333, "formation_energy_eV_per_atom": -0.649, "structure_is_from": "the Materials Project"}], "energy_above_that_mixture_meV_per_atom": -15}, "notes_on_the_results": {"notes": ["The relaxed crystal is itself among the listed phases, one built by analogy with a form of ScRh₆Ir.", "No lower state came from starting with parallel spins."]}, "run_times": {"relaxation_and_ground_state": ["The learned potential PET-MAD, first guess at the structure, which DFT may not use (8 atoms): 8 s on 4 vCPUs (Intel Xeon).", "r²SCAN single point, 5 runs (8 atoms): from 5 s (7×7×7 k-mesh, light settings) to 8 s (9×9×9 k-mesh) on 4 vCPUs (AMD EPYC), summing to 34 s.", "r²SCAN relaxation (8 atoms, 7×7×7 k-mesh, 5 steps): 11 s on 4 vCPUs (AMD EPYC).", "r²SCAN single point with band energies (8 atoms, 7×7×7 k-mesh, bands at 72 k-points): 8 s on 4 vCPUs (AMD EPYC).", "r²SCAN single point with density of states (8 atoms, 6×6×6 k-mesh, 12×12×12 k-mesh for the density of states): 11 s on 4 vCPUs (AMD EPYC).", "r²SCAN+SOC single point with density of states (8 atoms, 6×6×6 k-mesh, 12×12×12 k-mesh for the density of states): 13 s on 16 vCPUs (AMD EPYC).", "Together these used 8.3 vCPU-minutes."]}}